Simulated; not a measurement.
{"formula": "Ba2Ca2BiSbSe", "space_group": "I4mm", "property": "infrared spectrum", "method": {"name": "r²SCAN+rVV10, from the harmonic vibrations at Γ and the Born charges, with the response to a field in r²SCAN", "program": "dft", "known_error": "In our tests of r²SCAN on 200 measured infrared and Raman lines of 41 crystals, half of the frequencies were within 1.6% and nine in ten within 7%, soft ones worst, but no intensity was compared with a measurement."}, "notes": ["By symmetry, the optical modes are B1, seen in Raman spectra alone; and 5A1 + 6E, seen in both Raman and infrared spectra.", "Only a few kinds of bond are examined in naming a mode's motion, so it may also stretch others.", "The lines are at their harmonic, transverse frequencies. Stability away from Γ wasn't calculated. Intensities are areas, averaged over directions and for a mole of the formula as it's written. A relative one has the largest as 100, and is null where symmetry forbids the line. Brackets give the direction of the field that is absorbed. Only the main shares of the kinetic energy are given.", "The remaining notes are on the crystal's structure and ground state.", "The ground state's two gaps alone don't show whether spin–orbit coupling has inverted the bands.", "Without spin–orbit coupling, the gap in r²SCAN+rVV10 of a compound of Pb, Bi or Po can be far wider than the real one, as it is in PbTe and Bi₂Te₃.", "With spin–orbit coupling a gap in r²SCAN+rVV10 is usually too narrow, unless the bands are inverted, so it needn't be nearer the real one than the gap without."], "caution": "Some of these results are doubtful; see the notes after them.", "values": {"infrared_active_lines": 11, "strongest_line_cm-1": 71, "its_intensity_km_per_mol": 622, "total_intensity_km_per_mol": 1920, "highest_polar_longitudinal_frequency_cm-1": 349, "lines": [{"frequency_cm-1": 37, "symmetry": "E (⊥ c)", "relative_intensity": 46, "raman_active": true, "kinetic_energy": "Ba 64%, Bi 21%"}, {"frequency_cm-1": 49, "symmetry": "E (⊥ c)", "relative_intensity": 0, "raman_active": true, "kinetic_energy": "Sb 42%, Bi 35%, Ba 17%"}, {"frequency_cm-1": 57, "symmetry": "E (⊥ c)", "relative_intensity": 0, "raman_active": true, "kinetic_energy": "Ba 83%"}, {"frequency_cm-1": 71, "symmetry": "E (⊥ c)", "relative_intensity": 100, "raman_active": true, "kinetic_energy": "Ca 69%, Sb 23%"}, {"frequency_cm-1": 75, "symmetry": "B1", "relative_intensity": null, "raman_active": true, "kinetic_energy": "Ca 100%"}, {"frequency_cm-1": 79, "symmetry": "A1 (∥ c)", "relative_intensity": 15, "raman_active": true, "kinetic_energy": "Bi 71%, Ba 18%"}, {"frequency_cm-1": 97, "symmetry": "A1 (∥ c)", "relative_intensity": 25, "raman_active": true, "kinetic_energy": "Sb 82%"}, {"frequency_cm-1": 99, "symmetry": "E (⊥ c)", "relative_intensity": 18, "raman_active": true, "kinetic_energy": "Se 52%, Ca 40%"}, {"frequency_cm-1": 103, "symmetry": "A1 (∥ c)", "relative_intensity": 2, "raman_active": true, "kinetic_energy": "Ba 99%"}, {"frequency_cm-1": 121, "symmetry": "A1 (∥ c)", "relative_intensity": 40, "raman_active": true, "kinetic_energy": "Se 61%, Ca 38%"}, {"frequency_cm-1": 145, "symmetry": "A1 (∥ c)", "relative_intensity": 0, "raman_active": true, "kinetic_energy": "Ca 43%, Ba 34%, Se 23%"}, {"frequency_cm-1": 343, "symmetry": "E (⊥ c)", "relative_intensity": 63, "raman_active": true, "kinetic_energy": "Ca 72%, Se 28%", "motion": "stretches Ca–Se"}]}, "structure": {"cell": {"a": 5.356, "c": 18.148}, "sites": [["Ba", "2a", 0, 0, 0], ["Ba", "2a", 0, 0, 0.3531], ["Ca", "4b", 0, 0.5, 0.1739], ["Bi", "2a", 0, 0, 0.8029], ["Sb", "2a", 0, 0, 0.5504], ["Se", "2a", 0, 0, 0.1766]], "relaxed_in": "r²SCAN+rVV10", "starting_structure": "a calculated one from the Open Quantum Materials Database"}, "ground_state": {"method": "r²SCAN+rVV10", "program": "dft", "energy_above_hull_meV_per_atom": 55, "magnetic_order": "none"}, "notes_on_the_results": {"notes": ["The Born charges, as means over directions and each element's atoms, are 2.62 for Ba, 2.35 for Ca, −3.40 for Bi, −3.58 for Sb and −2.97 for Se. A line's dipole needn't follow from the mean Born charges, since their principal values run from 1.94 to 2.90 for Ca.", "Spin–orbit coupling may invert the bands, and these values, which leave it out, could then be far off."]}, "run_times": {"this_property": ["r²SCAN+rVV10 finite-difference Γ-point phonons with their ground state, 2 runs (7 atoms): 65 s (100 k-points) and 3.7 min (392 k-points) on 16 vCPUs (Intel Xeon).", "r²SCAN DFPT permittivity and Born charges with their ground state (7 atoms, 100 k-points, 8×8×8 k-mesh for the density and further k-points of its own for the field's response): 59 s on 16 vCPUs (Intel Xeon).", "Together these used 92 vCPU-minutes."]}}